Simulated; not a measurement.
{"formula": "MgPt5Si", "space_group": "P4/mmm", "property": "relaxed structure and formation energy", "method": {"name": "r²SCAN", "program": "our DFT code", "known_error": "On alloys and other crystals with few anions or none in our tests, it missed measured formation enthalpies by 0.05 eV per atom and volumes by 1.5% on average. Its competing phases and elements may have used one too. Put on one zero, their energies agreed within 0.13 meV per atom in nine of ten, but about one magnetic run in fifty ended in another state."}, "notes": ["A learned potential took the relaxation's first steps, and DFT finished it. No distortion of lower symmetry was looked for, except any that an order of spins or orbitals brings, so the crystal may be unstable against one.", "The values with spin–orbit coupling rest on a further run, with no atom moved. All the others leave it out. In our tests on six compounds, our DFT code and VASP differed by 0.01 eV per atom on average in the coupling's effect on the formation energy.", "The hull is built from a list of measured and predicted phases of these elements, in the same method. Most of those were relaxed by a learned potential and then loosely by DFT, which in a few left the potential's cell as it was.", "In our tests the cohesive energies of 22 transition metals missed by 0.4 eV per atom on average, and a compound carries its elements' errors in proportion.", "The states at the Fermi level are averaged over about 0.1 eV.", "A label such as Pt1 counts that element's sites, in the structure's order.", "The formation energy is relative to hcp Mg, fcc Pt and diamond Si.", "Our list of phases has no other structure of this formula, so none was compared."], "structure": {"cell": {"a": 3.912, "c": 7.03}, "sites": [["Mg", "1a", 0, 0, 0], ["Pt", "1c", 0.5, 0.5, 0], ["Pt", "4i", 0, 0.5, 0.2914], ["Si", "1d", 0.5, 0.5, 0.5]], "relaxed_in": "r²SCAN", "before_relaxation": {"source": "a calculated one, made by putting other elements into a structure from the Materials Project or the Crystallography Open Database and relaxing it with the learned potential PET-OMat", "space_group": "P4/mmm", "cell": {"a": 3.941, "c": 7.095}, "sites": [["Mg", "1a", 0, 0, 0], ["Pt", "1c", 0.5, 0.5, 0], ["Pt", "4i", 0, 0.5, 0.2916], ["Si", "1d", 0.5, 0.5, 0.5]]}}, "values": {"formation_energy_eV_per_atom": -0.693, "energy_above_hull_meV_per_atom": 11, "cohesive_energy_eV_per_atom": 5.66, "band_gap_eV": 0.0, "states_at_fermi_level_per_eV_per_atom": 0.6, "unenhanced_sommerfeld_coefficient_mJ_per_K2_per_mol_of_atoms": 1.4, "density_g_per_cm3": 15.86, "volume_Å3_per_atom": 15.37, "magnetic_order": "none", "formation_energy_with_spin_orbit_eV_per_atom": -0.658, "band_gap_with_spin_orbit_eV": 0.0, "states_at_fermi_level_with_spin_orbit_per_eV_per_atom": 0.59, "dimensions_of_bonding": 3, "is_polar": false, "nearest_neighbours_Å": {"Pt–Si": 2.44, "Mg–Pt": 2.77}, "neighbours": {"Mg": "12 Pt (4 at 2.77 and 8 at 2.83 Å) [cuboctahedron]", "Pt1": "4 Mg at 2.77 Å and 8 Pt at 2.83 Å [cuboctahedron]", "Pt2": "2 Si at 2.44 Å (106° apart), 7 Pt (4 at 2.77, 2 at 2.83 and 1 at 2.93 Å) and 2 Mg at 2.83 Å", "Si": "8 Pt at 2.44 Å [cube]"}, "shortest_distances_of_other_pairs_Å": {"Mg–Mg": 3.91, "Si–Si": 3.91}, "lowest_mixture_of_other_formulas": [{"formula": "MgPt7Si2", "space_group": "I4/mmm", "share_of_atoms": 0.714, "formation_energy_eV_per_atom": -0.736, "structure_is_from": "Alexandria"}, {"formula": "MgPt3", "space_group": "Pm-3m", "share_of_atoms": 0.286, "formation_energy_eV_per_atom": -0.625, "structure_is_from": "the Materials Project"}], "energy_above_that_mixture_meV_per_atom": 11}, "notes_on_the_results": {"notes": ["The relaxed crystal is itself among the listed phases, one from Alexandria.", "No lower state came from starting with parallel spins."]}, "run_times": {"relaxation_and_ground_state": ["Our DFT code, r²SCAN single point, 5 runs (7 atoms): from 5 s (96 k-points, spin-polarised) to 12 s (294 k-points, spin-polarised, light settings) on 4 vCPUs, summing to 39 s.", "Our DFT code, r²SCAN relaxation (7 atoms, 384 k-points, 5 steps): 3 s on one H100 GPU.", "Our DFT code, r²SCAN relaxation (7 atoms, 810 k-points, 4 steps): 13 s on 4 vCPUs (Intel Xeon 6975P-C).", "Our DFT code, r²SCAN single point with band energies (7 atoms, 392 k-points, bands at 205 k-points): 12 s on 4 vCPUs (AMD EPYC 9R45).", "Our DFT code, r²SCAN single point with density of states (7 atoms, 216 k-points, 1,728-point k-mesh for the density of states): 19 s on 4 vCPUs (Intel Xeon Platinum 8488C).", "Our DFT code, r²SCAN+SOC single point with density of states (7 atoms, 216 k-points, 1,728-point k-mesh for the density of states): 24 s on 4 vCPUs (AMD EPYC 9R45).", "Together these used 7.1 vCPU-minutes and 3 s of an H100."]}}